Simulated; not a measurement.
{"material": "amorphous SiO₂/largely crystalline HfO₂ with an oxide layer of 75% Zr and 25% Ga", "family": "dipole layers between amorphous silica and largely crystalline hafnia", "design": {"dopant": "Ga", "codopant": "Zr", "share": 75}, "added_cations_1e14_per_cm2": {"Ga": 1.81, "Zr": 5.44}, "method": "Learned potentials made this structure. NEP89 quenched the two films, and PET-MAD relaxed them, and then, with every mass set to 25 u, melted the middle of the stack at 5000 K, held it at 3200 K for 4.5 ps, cooled it to 1400 K in 9 ps and then to 100 K, and relaxed it. r²SCAN at 500 eV (PAW, Γ point, dipole correction) then relaxed it for up to 12 steps, towards 0.12 eV/Å. Atoms tagged 0 stayed where the potentials put them, and those tagged 2 moved as one body. The undoped stacks' and crystalline oxides' values were calculated beforehand in the DFT code, with the same PAW files. A threshold shift is the vacuum step of a blank, which is the same stack with a layer of HfO₂, less this stack's.", "check_against_measurements": "This method missed its check: for six elements, differences between mean shifts were 0.32 V off, where 0.25 was allowed and predicting no change gives 0.44. That supports a large change's direction, and not its size. The other quantities are unchecked. No measured shift was compared for Ga. No measured shift was compared for Zr.", "limits": "There is no silicon channel, gate metal or fixed charge, and the layer was put at the interface by hand. The potentials have no explicit long-range electrostatics. PET-MAD's energies favour large dipoles more than r²SCAN's do, so it probably exaggerates differences between layers. The slab's free faces can set its gap. The melt's height is fixed by an assumed volume for each oxide, which the added thickness mostly repeats.", "note": "This is one small glass. Its step scatters from glass to glass by 0.6 to 1.2 V, depending on the layer, so only the mean of many is a prediction. A state's shares are as the DFT code divides it among the atoms, and another division would give other shares.", "zero_of_the_shifts": "The blank only adds HfO₂ to HfO₂, which should shift nothing, yet its vacuum step lies 0.26 ± 0.05 V from that of the stack with no layer, for an unknown cause. So the zero of these shifts is unsure by about that much, and those from the blank were mostly more negative than the measured ones. This layer's mean shift is negative from the blank and positive from the stack with no layer, so the calculation doesn't show which way it moves a threshold.", "threshold_shift_of_all_cells_V": {"mean": -0.152, "standard_error": 0.068, "cells": 128, "mean_from_the_stack_with_no_layer": 0.113}, "r2SCAN": {"vacuum_step_hafnia_less_silica_eV": -0.68, "slab_gap_eV": 3.452, "highest_filled_state_shares": {"O": 0.94, "Si": 0.01, "Hf": 0.01, "Ga": 0.01, "Zr": 0.03}, "lowest_empty_state_shares": {"O": 0.45, "Si": 0.54, "Hf": 0.0, "Ga": 0.0, "Zr": 0.01}, "threshold_shift_V": -0.937, "largest_force_left_eV_per_angstrom": 0.348, "dopants": {"Ga": {"effective_coordination_number": 3.84, "oxygen_bond_angstrom": 1.839, "share_of_its_oxygens_on_Si": 0.5, "share_of_its_oxygens_on_Hf": 0.12}, "Zr": {"effective_coordination_number": 5.16, "oxygen_bond_angstrom": 2.059, "share_of_its_oxygens_on_Si": 0.43, "share_of_its_oxygens_on_Hf": 0.3}}, "Si_O_Si_bridges": 40, "oxygens_on_one_Si": 15, "O_O_bonds": 0}, "structure_from_the_learned_potentials": {"cell_angstrom": [10.5, 10.5, 29.0], "elements": "O O O O Si O Si O O O O O Si O O Si Si Si O Si Si O O O Si O Si O O Si O O O Si O O O O O Si Si O O Si O O O O O Si Si O O O O O O Si Si O Si O O O Si Si O O Si O O Si O O Hf Hf O O O O O O O O O Hf Hf O Hf O Hf Hf Hf Hf O O Hf O Hf O O O O O O O O Hf Hf O Hf Hf Hf O O O Hf O O O O O O Hf O Hf O O O O O O Hf Hf O O O Hf O O O O Hf Hf O Ga O O O O O O Zr O O O Zr O Zr O Ga Zr O Zr Zr O O", "tags": "10110000110111101011100100001110110111110001000101110100000011100101001011211212112221121211122221221211121222221122222121121111121221211112221211111111111111111111111", "positions_angstrom": [[0.568, 6.369, 17.842], [8.443, 6.073, 7.815], [7.398, 4.943, 9.806], [8.437, 1.11, 12.064], [9.724, 2.888, 8.296], [2.887, 0.908, 8.001], [4.263, 3.494, 6.968], [10.034, 6.24, 5.805], [0.7, 9.063, 10.146], [2.492, 10.033, 11.593], [4.219, 4.968, 6.302], [9.385, 6.518, 10.394], [3.552, 1.76, 9.244], [5.009, 6.222, 10.253], [4.532, 8.781, 9.409], [7.697, 0.242, 5.826], [2.048, 1.124, 11.789], [8.454, 5.959, 6.182], [9.693, 3.465, 11.879], [0.063, 6.985, 16.402], [6.491, 5.945, 10.623], [3.634, 6.554, 8.163], [2.22, 6.694, 5.999], [0.426, 1.139, 11.689], [1.938, 1.7, 6.914], [7.77, 4.581, 5.591], [6.352, 8.117, 6.085], [4.83, 7.526, 5.941], [9.378, 6.205, 13.07], [5.272, 9.922, 10.352], [8.782, 0.48, 15.352], [3.028, 2.708, 6.212], [8.912, 8.785, 8.907], [8.922, 5.496, 9.239], [8.655, 2.882, 7.109], [9.332, 2.006, 9.631], [8.909, 8.631, 12.079], [7.164, 6.75, 11.767], [2.554, 1.981, 10.487], [9.572, 1.978, 11.277], [7.491, 9.409, 8.469], [9.236, 10.458, 5.382], [0.541, 7.594, 7.9], [1.809, 8.616, 11.215], [6.641, 9.567, 5.353], [3.904, 3.24, 8.561], [10.012, 4.357, 8.931], [6.809, 9.811, 9.858], [6.643, 8.289, 7.668], [3.943, 7.304, 9.546], [8.838, 7.066, 11.866], [5.553, 3.305, 14.074], [7.672, 0.173, 7.46], [0.992, 7.083, 15.068], [0.144, 10.117, 7.667], [0.609, 8.67, 5.498], [5.844, 3.1, 6.797], [0.024, 8.908, 8.748], [0.727, 7.261, 6.299], [7.322, 1.73, 5.274], [1.33, 8.296, 14.033], [2.706, 7.436, 10.545], [5.136, 9.546, 11.899], [1.306, 0.767, 5.742], [0.179, 10.134, 6.037], [5.052, 2.141, 15.054], [0.671, 2.4, 7.715], [9.308, 5.992, 16.216], [3.73, 6.478, 6.566], [7.495, 7.1, 5.54], [4.784, 0.886, 9.83], [7.357, 3.101, 6.18], [10.357, 8.563, 16.838], [2.644, 3.827, 18.067], [7.448, 7.171, 23.298], [1.254, 3.729, 19.601], [10.33, 0.336, 18.061], [8.596, 1.921, 23.726], [2.374, 8.944, 19.756], [8.922, 3.672, 21.913], [6.364, 2.106, 16.101], [10.345, 8.872, 19.907], [3.345, 5.417, 23.724], [0.948, 3.668, 21.72], [0.909, 8.92, 23.679], [1.294, 0.143, 19.567], [9.056, 2.009, 18.577], [8.597, 8.919, 23.726], [6.466, 3.664, 19.592], [6.196, 3.673, 21.714], [3.941, 9.021, 18.172], [3.757, 2.054, 18.188], [1.363, 7.163, 19.578], [7.448, 3.671, 23.3], [3.351, 8.924, 23.723], [6.155, 8.922, 23.668], [4.787, 8.923, 22.193], [2.334, 1.926, 19.686], [10.039, 8.922, 22.204], [3.35, 1.922, 23.722], [6.958, 9.595, 14.191], [3.667, 3.671, 21.905], [7.525, 9.055, 19.843], [0.171, 9.478, 14.187], [5.018, 8.948, 16.263], [3.672, 7.172, 21.913], [7.62, 5.312, 19.819], [4.787, 1.923, 22.193], [7.451, 0.17, 23.299], [0.906, 1.923, 23.681], [10.039, 1.922, 22.205], [2.201, 3.67, 23.303], [6.378, 0.27, 19.619], [6.559, 5.305, 16.098], [8.92, 7.174, 21.908], [6.151, 5.422, 23.67], [2.201, 7.171, 23.304], [6.198, 7.17, 21.712], [0.95, 7.174, 21.719], [5.112, 5.454, 20.096], [3.671, 0.174, 21.906], [2.442, 5.473, 19.947], [5.096, 3.71, 18.136], [2.205, 0.171, 23.305], [5.235, 0.374, 17.914], [6.683, 7.122, 19.662], [2.68, 0.143, 17.918], [10.334, 1.898, 20.128], [4.99, 1.904, 20.0], [0.903, 5.426, 23.671], [5.032, 9.002, 19.903], [8.593, 5.424, 23.723], [4.784, 5.421, 22.195], [3.9, 5.422, 18.491], [6.155, 1.924, 23.667], [8.421, 7.149, 18.519], [10.344, 5.408, 20.04], [9.149, 5.253, 18.264], [5.515, 6.966, 18.003], [8.924, 0.171, 21.914], [0.949, 0.17, 21.724], [6.198, 0.17, 21.713], [8.92, 9.083, 18.353], [10.035, 5.424, 22.199], [3.677, 2.473, 15.879], [6.963, 3.782, 15.261], [7.621, 8.724, 16.687], [2.644, 1.661, 13.16], [2.8, 8.875, 14.281], [1.082, 1.612, 15.701], [8.632, 3.503, 14.714], [7.59, 1.943, 19.987], [0.102, 0.06, 15.97], [7.902, 3.586, 18.035], [10.392, 3.543, 18.139], [2.968, 7.213, 18.061], [9.957, 4.381, 13.66], [1.285, 4.08, 14.23], [6.652, 10.48, 16.151], [7.814, 0.387, 18.005], [2.189, 2.604, 14.683], [6.35, 7.224, 16.031], [5.475, 7.336, 14.251], [4.787, 9.132, 13.883], [8.657, 10.138, 13.362], [5.008, 0.567, 14.686], [1.194, 7.836, 12.48]]}, "structure_after_r2SCAN": {"cell_angstrom": [10.5, 10.5, 29.0], "elements": "O O O O Si O Si O O O O O Si O O Si Si Si O Si Si O O O Si O Si O O Si O O O Si O O O O O Si Si O O Si O O O O O Si Si O O O O O O Si Si O Si O O O Si Si O O Si O O Si O O Hf Hf O O O O O O O O O Hf Hf O Hf O Hf Hf Hf Hf O O Hf O Hf O O O O O O O O Hf Hf O Hf Hf Hf O O O Hf O O O O O O Hf O Hf O O O O O O Hf Hf O O O Hf O O O O Hf Hf O Ga O O O O O O Zr O O O Zr O Zr O Ga Zr O Zr Zr O O", "tags": "10110000110111101011100100001110110111110001000101110100000011100101001011211212112221121211122221221211121222221122222121121111121221211112221211111111111111111111111", "positions_angstrom": [[0.652, 6.889, 17.731], [8.443, 6.073, 7.815], [7.379, 4.908, 9.787], [8.394, 1.092, 11.97], [9.724, 2.888, 8.296], [2.887, 0.908, 8.001], [4.263, 3.494, 6.968], [10.034, 6.24, 5.805], [0.672, 9.08, 10.154], [2.547, 10.111, 11.453], [4.219, 4.968, 6.302], [9.35, 6.505, 10.373], [3.554, 1.773, 9.221], [5.012, 6.227, 10.273], [4.56, 8.781, 9.445], [7.697, 0.242, 5.826], [2.058, 1.183, 11.7], [8.454, 5.959, 6.182], [9.628, 3.463, 11.863], [0.08, 7.454, 16.318], [6.463, 5.845, 10.671], [3.634, 6.554, 8.163], [2.22, 6.694, 5.999], [0.437, 1.192, 11.661], [1.938, 1.7, 6.914], [7.77, 4.581, 5.591], [6.352, 8.117, 6.085], [4.83, 7.526, 5.941], [9.486, 6.266, 13.036], [5.287, 9.968, 10.347], [8.664, 0.753, 15.094], [3.028, 2.708, 6.212], [8.912, 8.775, 8.891], [8.894, 5.472, 9.233], [8.655, 2.882, 7.109], [9.324, 1.998, 9.609], [8.811, 8.609, 11.999], [7.166, 6.608, 11.83], [2.522, 2.056, 10.41], [9.55, 1.975, 11.248], [7.491, 9.409, 8.469], [9.236, 10.458, 5.382], [0.541, 7.594, 7.9], [1.851, 8.679, 11.159], [6.641, 9.567, 5.353], [3.904, 3.24, 8.561], [10.012, 4.357, 8.931], [6.821, 9.839, 9.85], [6.643, 8.289, 7.668], [3.96, 7.302, 9.55], [8.81, 7.038, 11.842], [5.817, 3.749, 13.896], [7.672, 0.173, 7.46], [1.05, 7.418, 15.027], [0.144, 10.117, 7.667], [0.609, 8.67, 5.498], [5.844, 3.1, 6.797], [0.024, 8.908, 8.748], [0.727, 7.261, 6.299], [7.322, 1.73, 5.274], [1.275, 8.633, 13.983], [2.689, 7.462, 10.5], [5.171, 9.712, 11.91], [1.306, 0.767, 5.742], [0.179, 10.134, 6.037], [5.266, 2.577, 14.825], [0.671, 2.4, 7.715], [9.293, 6.514, 16.183], [3.73, 6.478, 6.566], [7.495, 7.1, 5.54], [4.791, 0.917, 9.794], [7.357, 3.101, 6.18], [10.36, 9.05, 16.662], [2.735, 4.338, 17.844], [7.557, 7.708, 23.106], [1.361, 4.272, 19.407], [10.415, 0.876, 17.792], [8.705, 2.459, 23.534], [2.476, 9.51, 19.584], [9.031, 4.21, 21.721], [6.438, 2.566, 16.011], [10.467, 9.445, 19.724], [3.455, 5.955, 23.532], [1.057, 4.206, 21.528], [1.018, 9.458, 23.487], [1.368, 0.706, 19.36], [9.142, 2.556, 18.373], [8.706, 9.457, 23.534], [6.539, 4.201, 19.397], [6.306, 4.211, 21.522], [3.987, 9.574, 18.026], [3.861, 2.583, 18.018], [1.479, 7.707, 19.423], [7.557, 4.208, 23.108], [3.461, 9.462, 23.531], [6.265, 9.46, 23.476], [4.897, 9.461, 22.001], [2.442, 2.474, 19.511], [10.149, 9.459, 22.012], [3.46, 2.459, 23.53], [6.907, 9.422, 14.283], [3.776, 4.208, 21.713], [7.63, 9.62, 19.726], [-0.017, 9.677, 14.03], [4.951, 9.51, 16.101], [3.781, 7.709, 21.721], [7.683, 5.84, 19.655], [4.896, 2.46, 22.001], [7.56, 0.707, 23.108], [1.016, 2.46, 23.489], [10.148, 2.46, 22.013], [2.31, 4.207, 23.111], [6.494, 0.808, 19.45], [6.669, 5.844, 15.741], [9.029, 7.712, 21.716], [6.26, 5.959, 23.478], [2.31, 7.708, 23.112], [6.307, 7.707, 21.52], [1.059, 7.711, 21.527], [5.191, 5.988, 19.895], [3.78, 0.711, 21.714], [2.543, 5.997, 19.744], [5.188, 4.251, 17.917], [2.315, 0.708, 23.113], [5.319, 0.86, 17.774], [6.756, 7.681, 19.462], [2.754, 0.709, 17.74], [10.43, 2.397, 19.912], [5.093, 2.451, 19.799], [1.012, 5.963, 23.48], [5.149, 9.483, 19.712], [8.703, 5.961, 23.531], [4.894, 5.958, 22.003], [3.99, 5.957, 18.283], [6.264, 2.461, 23.475], [8.58, 7.696, 18.506], [10.455, 5.925, 19.89], [9.212, 5.787, 18.166], [5.608, 7.413, 17.775], [9.033, 0.708, 21.722], [1.059, 0.708, 21.532], [6.308, 0.708, 21.521], [8.997, 9.621, 18.234], [10.144, 5.962, 22.007], [3.825, 2.788, 15.601], [7.159, 4.212, 15.239], [7.516, 9.184, 16.775], [2.755, 1.711, 13.025], [2.576, 9.497, 14.334], [1.016, 2.018, 15.296], [8.859, 3.767, 14.857], [7.691, 2.493, 19.793], [0.025, 0.498, 15.711], [7.961, 4.132, 17.831], [10.475, 4.089, 17.973], [3.046, 7.758, 17.898], [10.103, 4.453, 13.565], [1.523, 4.338, 13.849], [6.675, 10.896, 16.067], [7.908, 0.93, 17.832], [2.363, 2.86, 14.424], [6.314, 7.723, 15.761], [4.992, 7.702, 14.242], [4.59, 9.549, 13.89], [8.489, 10.111, 13.271], [5.388, 1.012, 14.378], [1.302, 8.006, 12.5]]}, "run_times": ["melt and quench of 2 cells with the learned potential PET-MAD, 64 runs (167 atoms): 3,161 to 8,061 s each on 4 vCPUs (AMD EPYC).", "r²SCAN relaxation, 128 runs (167 atoms): 102 to 1,540 s each on 16 vCPUs (AMD EPYC, Intel Xeon).", "HSE06 single point, 4 runs (167 atoms): 429 to 644 s each on 16 vCPUs (AMD EPYC)."]}